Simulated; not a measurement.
{"formula": "Ca5Zn2Al", "space_group": "I4/mcm", "property": "plasma frequency and Fermi velocity", "method": {"name": "r²SCAN", "program": "The DFT code and BoltzTraP2 26.3.1", "known_error": "In our tests on 28 metals, its plasma frequencies missed the measured ones by 13% in the median and were mostly too high, most of all in the magnets Fe and FeSn, at 1.7 and 2.6 times the measured."}, "notes": ["BoltzTraP2 interpolated the bands from 728 irreducible k-points. The sums over the Fermi surface are at 300 K, without spin–orbit coupling. The plasma frequency is Drude's, unscreened. All electrons are taken to have one mean free path λ, which isn't calculated. Correlations that make electrons heavier are left out.", "These are the figures of the magnetic order that is given, and can change much with that order."], "caution": "The crystal's structure or ground state is in some doubt; see the notes after the results.", "structure": {"cell": {"a": 7.914, "c": 15.237}, "sites": [["Ca", "4c", 0, 0, 0], ["Ca", "16l", 0.1763, 0.6763, 0.1459], ["Zn", "8h", 0.3896, 0.8896, 0], ["Al", "4a", 0, 0, 0.25]], "relaxed_in": "r²SCAN", "starting_structure": "a calculated one from the Alexandria database"}, "values": {"plasma_frequency_eV": 3.03, "rms_fermi_velocity_1e5_m_per_s": 3.9, "resistivity_times_mean_free_path_1e-16_ohm_m2": 22.3, "lowest_plasma_frequency_eV": 2.51, "highest_plasma_frequency_eV": 3.25, "resistivity_times_mean_free_path_along_best_axis_1e-16_ohm_m2": 19.3, "resistivity_times_mean_free_path_along_worst_axis_1e-16_ohm_m2": 32.4, "spin_polarisation_of_current_percent": 27}, "ground_state": {"method": "r²SCAN", "program": "dft", "energy_above_hull_meV_per_atom": 0, "magnetic_order": "ferrimagnetic"}, "notes_on_the_results": {"notes": ["The plasma frequency is 3.25 eV in the ab plane and 2.51 along c, with a root mean square of 3.03.", "The resistivity times λ is 19.3 × 10⁻¹⁶ Ω m² in the ab plane and 32.4 along c, with a harmonic mean of 22.3.", "The mean plasma frequency is 1.82 eV for the spin of the positive moments and 2.41 eV for the spin of the negative moments, which add in squares. In these sums the two spins have 0.27 and 0.42 states per eV and atom, with root-mean-square velocities of 3.77 and 3.98 × 10⁵ m/s. With one relaxation time, the current's spin polarisation is 27%, in favour of the spin of the negative moments.", "The remaining notes are on the crystal's structure and ground state.", "DFT often gives a metal weak moments that the real one lacks, so this one's may not be real."]}, "run_times": {"this_property": ["r²SCAN single point with band energies, 9 runs (16 atoms, 200 k-points, spin-polarised): from 38 s (bands at 20 k-points) to 2.5 min (bands at 728 k-points) on 16 vCPUs (AMD EPYC), summing to 13 min.", "BoltzTraP2, band interpolation and Boltzmann transport, 5 runs (16 atoms): from 3 s (19 bands, 20 irreducible k-points) to 9 s (20 bands, 728 irreducible k-points) on 4 vCPUs (AMD EPYC), summing to 24 s.", "Together these used 3.4 vCPU-hours."]}}